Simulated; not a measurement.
{"material": "amorphous Ta₆₀Nb₂₃La₁₇ oxide", "nominal_atomic_percent": {"La": 5.11, "Nb": 6.91, "O": 69.97, "Ta": 18.02}, "how_its_cells_were_made": "The learned potential PET-MAD-S 1.6 cooled 6 melts of about 100 atoms (starting temperature 3900 to 4400 K) at 85 to 98 K/ps, with its pressure corrected to DFT's, to 45% of their starting temperature, and then to 300 K in a few ps. VASP, in r²SCAN+rVV10 without spin, then relaxed each glass's atoms and volume at 0 K. Springs kept the hot anions from pairing. So fast a quench leaves more disorder than a real glass has, and the composition may really crystallise or unmix.", "cell": "Number 6 of 6. One cell's values scatter about the glass's.", "atoms_in_the_cell": {"La": 5, "Nb": 7, "O": 70, "Ta": 18}, "structure": {"method": "A learned potential's quench, last relaxed in r²SCAN+rVV10 by our DFT code.", "cubic_cell_side_angstrom": 11.225, "positions_angstrom": {"La": [[10.28, 0.68, 5.33], [6.5, 10.73, 4.77], [9.95, 7.54, 10.71], [1.83, 4.05, 6.21], [0.98, 6.65, 3.13]], "Nb": [[3.65, 3.19, 3.45], [10.27, 2.69, 8.26], [10.61, 3.84, 2.97], [8.13, 6.26, 3.96], [5.82, 7.08, 10.09], [3.72, 8.75, 3.93], [8.6, 11.13, 8.29]], "O": [[1.3, 0.24, 6.71], [10.35, 0.77, 9.11], [4.54, 11.14, 9.18], [1.98, 0.15, 9.49], [6.75, 6.28, 5.53], [11.12, 9.51, 10.04], [7.17, 4.56, 7.75], [8.81, 3.23, 2.44], [8.9, 3.35, 9.56], [3.33, 9.53, 0.01], [6.88, 11.15, 7.41], [3.62, 7.42, 7.49], [6.05, 2.44, 6.71], [5.36, 11.12, 0.44], [6.76, 5.18, 2.99], [5.47, 3.33, 4.39], [7.27, 10.35, 2.38], [4.39, 0.29, 6.4], [10.45, 11.05, 2.43], [0.12, 2.5, 6.74], [0.65, 4.71, 1.85], [1.45, 0.16, 3.94], [2.51, 4.82, 8.32], [4.1, 2.01, 11.0], [2.42, 4.19, 10.97], [8.86, 10.14, 4.58], [8.14, 10.25, 9.84], [5.87, 6.37, 0.7], [3.24, 6.33, 1.65], [9.75, 7.4, 8.41], [3.92, 7.14, 10.3], [2.97, 2.18, 5.14], [8.8, 9.12, 0.9], [2.65, 9.5, 5.57], [1.17, 9.02, 7.77], [2.33, 2.26, 2.56], [10.16, 4.59, 7.6], [0.47, 2.89, 9.55], [10.64, 8.34, 3.0], [11.17, 2.45, 1.18], [6.31, 8.69, 10.8], [7.92, 4.07, 4.97], [1.92, 0.33, 0.89], [2.6, 7.27, 4.79], [4.47, 4.06, 1.96], [2.87, 4.67, 4.08], [7.67, 0.9, 0.26], [6.75, 3.65, 0.24], [10.73, 5.27, 10.72], [7.82, 1.44, 4.4], [0.14, 4.67, 4.49], [6.21, 7.46, 8.2], [6.03, 1.96, 2.24], [9.29, 6.73, 5.5], [7.94, 7.91, 3.3], [8.92, 1.64, 7.3], [2.62, 8.64, 2.41], [9.59, 5.64, 2.96], [5.24, 8.62, 5.54], [0.81, 6.52, 6.59], [11.04, 2.16, 3.73], [4.2, 10.56, 3.89], [6.31, 2.16, 9.41], [5.17, 4.86, 9.56], [3.79, 2.42, 8.25], [4.98, 7.47, 3.25], [4.7, 5.21, 6.42], [9.89, 10.21, 7.36], [7.55, 6.0, 10.07], [1.0, 7.45, 0.41]], "Ta": [[6.33, 4.16, 6.1], [2.13, 7.95, 6.62], [7.2, 10.28, 0.47], [2.65, 0.29, 5.46], [10.2, 6.32, 7.04], [6.02, 1.9, 0.3], [5.28, 1.11, 7.92], [7.24, 4.15, 9.65], [0.57, 3.88, 11.18], [3.57, 3.89, 9.44], [0.82, 0.98, 2.23], [9.28, 9.54, 2.8], [0.46, 10.58, 8.73], [3.43, 0.11, 10.77], [7.27, 2.89, 3.42], [5.38, 7.07, 6.59], [2.77, 7.79, 0.52], [5.09, 5.84, 2.21]]}}, "density": {"method": "The volume that VASP's r²SCAN+rVV10 gave after the learned potential's quench.", "known_error": "It was 4% from the measured density (root mean square) in 45 oxide glasses and dense films.", "g_per_cm3": 6.72}, "thermal_conductivity": {"method": "Calculated by the harmonic theory of Allen and Feldman, in r²SCAN+rVV10 without spin, by our plane-wave PAW DFT code. That relaxed the cell's atoms again at its volume, to 0.003 eV/Å, and found its force constants by perturbation theory, at 500 eV and Γ. They were interpolated to 4×4×4 wavevectors, with the long-ranged forces of the Born charges. A mode's diffusivity sums its couplings to the others by the heat flux, and we gave that sum's delta function a Gaussian's standard deviation of 1 meV, which is four spacings of the lower half of the modes. The modes have Bose–Einstein statistics, and the structure is frozen at every temperature. Anharmonicity, the long free paths of sound waves, any electrons' heat and a film's interfaces are left out.", "known_error": "It usually reads low, and it failed its check on films. For about 55 bulk oxide glasses at room temperature, it gave a median 0.8 of the measured value, and 0.65 to 1.1 for eight in ten. About a quarter of those were measured as diffusivities, which we multiplied by our own heat capacities. For 19 oxide and nitride films the median was 0.8 too, but that range was 0.5 to 1.6, and it predicted the changes between one laboratory's films no better than assuming none. In–Zn and In–Ga–Zn oxides read 0.45 to 0.75, and no oxide of Hf or Zr could be checked. Other temperatures are nearly unchecked, and the cold values can be much lower still, as Si₃N₄'s was at 100 K.", "at_300_k_w_per_m_k": 0.681, "along_x_y_and_z_at_300_k_w_per_m_k": [0.668, 0.695, 0.68], "by_temperature_w_per_m_k": {"100 K": 0.374, "150 K": 0.495, "200 K": 0.578, "250 K": 0.637, "300 K": 0.681, "400 K": 0.738, "500 K": 0.772, "600 K": 0.793}}, "dielectric_response": {"method": "Perturbation theory in r²SCAN+rVV10 by our DFT code, on a shifted 2×2×2 mesh, with the ions' part from the harmonic modes at Γ. One soft mode can dominate that part in a cell.", "known_error": "These weren't themselves checked against measurements. In 356 oxide cells both constants were a median 2% above those of a method in VASP, whose static constant erred by about 25% against measured oxides. That one was 1.6 to 1.8 times too high for five of nine films with much La or Zr, and only 0.4 to 0.6 of the four highest measured constants, those of Nb₂O₅, SrTa₂O₆, LaLuO₃ and a bismuth borate.", "electronic_dielectric_constant": 4.34, "static_dielectric_constant": 24.6, "mean_born_charges_e": {"La": 4.59, "Nb": 5.95, "O": -2.49, "Ta": 6.11}}, "run_times": ["r²SCAN+rVV10 relaxation, perturbation theory with a field and Allen–Feldman sums in our DFT code (100 atoms): 674 s on 16 vCPUs (AMD EPYC)."]}